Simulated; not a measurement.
{"formula": "Hf3Zr2Sn", "space_group": "Cmmm", "property": "plasma frequency and Fermi velocity", "method": {"name": "r²SCAN", "program": "The DFT code and BoltzTraP2 26.3.1", "known_error": "In our tests on 28 metals, its plasma frequencies missed the measured ones by 13% in the median and were mostly too high, most of all in the magnets Fe and FeSn, at 1.7 and 2.6 times the measured."}, "notes": ["BoltzTraP2 interpolated the bands from 1782 irreducible k-points. The sums over the Fermi surface are at 300 K, without spin–orbit coupling. The plasma frequency is Drude's, unscreened. All electrons are taken to have one mean free path λ, which isn't calculated. Correlations that make electrons heavier are left out."], "values": {"plasma_frequency_eV": 2.84, "rms_fermi_velocity_1e5_m_per_s": 3.31, "resistivity_times_mean_free_path_1e-16_ohm_m2": 21.0, "lowest_plasma_frequency_eV": 2.3, "highest_plasma_frequency_eV": 3.27, "resistivity_times_mean_free_path_along_best_axis_1e-16_ohm_m2": 16.4, "resistivity_times_mean_free_path_along_worst_axis_1e-16_ohm_m2": 32.3}, "structure": {"cell": {"a": 4.369, "b": 14.179, "c": 4.312}, "sites": [["Hf", "2a", 0, 0, 0], ["Hf", "4i", 0, 0.3324, 0], ["Zr", "4j", 0, 0.1688, 0.5], ["Sn", "2c", 0.5, 0, 0.5]], "relaxed_in": "r²SCAN", "starting_structure": "a calculated one from the Alexandria database"}, "ground_state": {"method": "r²SCAN", "program": "dft", "energy_above_hull_meV_per_atom": 91, "magnetic_order": "none"}, "notes_on_the_results": {"notes": ["The plasma frequency is 3.27 eV along a, 2.87 along c and 2.30 along b, with a root mean square of 2.84. On their own k-mesh, these sums have 0.63 states per eV and atom at the Fermi level.", "The resistivity times λ is 16.4 × 10⁻¹⁶ Ω m² along a, 19.7 along c and 32.3 along b, with a harmonic mean of 21.0."]}, "run_times": {"this_property": ["r²SCAN single point with band energies (6 atoms, 336 k-points, bands at 110 k-points): 30 s on 4 vCPUs (Intel Xeon).", "r²SCAN single point with band energies, 6 runs (6 atoms, 336 k-points): from 6 s (bands at 320 k-points) to 17 s (bands at 1,782 k-points) on 16 vCPUs, summing to 67 s.", "BoltzTraP2, band interpolation and Boltzmann transport, 4 runs (6 atoms, 5 bands): from 5 s (110 irreducible k-points) to 24 s (1,782 irreducible k-points) on 4 vCPUs (AMD EPYC), summing to 42 s.", "Together these used 23 vCPU-minutes."]}}